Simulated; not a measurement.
{"film": "amorphous In–W oxide (In:W = 5:1)", "atoms_in_a_cell": {"In": 50, "W": 10, "O": 105}, "method": "Plane-wave PAW calculations in our DFT code, on periodic amorphous cells of 52 to 72 metal atoms, which a learned potential quenched and r²SCAN relaxed. The other methods are single points there, and the nuclei are at rest. DD-PBE0 has 1/ε∞ of exact exchange, and HISS is a double range-separated hybrid. DD-RSH-CAM has Thomas and Fermi's range here, counting any filled outer d shells, which isn't fitted to ε(q) as the published method's is. In the gaps that share is 0.258 and that range 1.25 Å⁻¹, while for ε∞ DD-PBE0's share is 1.11 over r²SCAN's ε∞ of the cell. The structures are from the one k-point (¼, ¼, ¼), and the levels and masses from a 2×2×2 mesh that includes Γ. Permittivities are by perturbation theory, with the field on a shifted 2×2×2 mesh in r²SCAN, and at that one k-point in DD-PBE0, which lowered a hybrid's ε∞ by 1% in a cell of InGaZnO₄. The middle of the smooth cutoff is at 540 eV, or 510 in the hybrids and 570 in TASK, and the ageing's trials were at 330.", "film's_making": "The film is modelled by 6 cubic and periodic cells of 165 atoms, with no surface and no hydrogen of their own. They're fully oxidised (In at +3, W at +6), so no cation dopes them, and they have no carriers. A learned potential cooled each from a melt, at 30 K/ps from 1,900 to 700 K, at no pressure. Its cations began mixed at random, and cells so small can't show whether they would separate. r²SCAN relaxed the cells to zero pressure, though a cube keeps a shear stress, mostly of 1 to 2 GPa, and aged them: it put a vacancy (neutral, and +2) or a proton at each O, or a hydride beside each metal atom, relaxed, undid that and relaxed again, and kept forms that were over 0.04 eV lower with no O–O or metal–metal bond. A wider search can still find lower ones. A sputtered or ALD film isn't made so, and its structure may differ.", "definitions": "The gap is from the highest filled level to the lowest empty one. The former is a localised tail state, so it isn't a Tauc gap. An edge's zero is the electrostatic potential within 0.5 Å of the O nuclei, less the free atom's, as a mean. It depends on the PAW datasets, so only changes between films in one method mean anything. Those aren't band offsets, since the zero moves with O's neighbours, as a core level does. The mass is the mean of three at the conduction band's minimum, with no carriers. The ions' part is harmonic and at fixed strain, and one soft mode can raise it greatly, so a film's is its cells' median. A metal atom is bonded to each O within 2.65 Å for In and 2.55 Å for W. The number of atoms that a state is spread over is the inverse of the sum of their shares' squares. Bragg strength is the mean of the three largest |⟨exp(ik·r)⟩|², and crystal-like atoms are counted by Steinhardt's q₆, each for the more ordered of the cations and the anions. A cell that passed 0.35 or 25% was dropped.", "known_errors": "The following tests are of the same methods in amorphous In–Ga–Zn oxides, and not in this film. In one cell of InGaZnO₄, Γ alone gave gaps within 0.05 eV (1.1%) of this mesh's in r²SCAN, TASK, HSE06, PBE0, DD-RSH-CAM and G₀W₀, and finer meshes raised r²SCAN's ε∞ by 0.4%. G₀W₀'s gap there, at Γ, was 21% wider from HSE06 than from r²SCAN. Before any ageing, eight cells of InGaZnO₄ that were three times as large had mean gaps at Γ 11 ± 4% narrower in r²SCAN and 7 ± 2% in HSE06 than eight of 168 atoms (with standard errors). So the gap isn't converged in size, probably since a larger cell holds a deeper tail state. In r²SCAN those cells were 1.3 ± 0.8% denser, and their mean bonds 0.1 to 0.2% longer. For ten cells drawn at random across the films, r²SCAN in VASP (at 600 eV, with its own PAW datasets) gave gaps at Γ 1.2 to 2.7% narrower than our DFT code's, and pressures of 0.8 to 1.1 GPa, which our DFT code's stiffnesses turn into 0.8 to 1.2% more volume. With harder datasets, at 750 eV and Γ alone, one of them had −0.6 GPa.", "lab_check": "Measured amorphous oxides with Sn, Si or Mg were compared with the nearest of our films, or with a mean of two. Films with W, Al, Hf or any other added cation weren't checked, nor were any masses, edges or permittivities. Four densities, of In–Si and In–Sn oxides, were 7.2% off in r²SCAN (root mean square), and their changes by 60% of the measured ones, which misses our bars of 5 and 50%. In–Si's three were 5 to 9% too high and In–Sn's 4% too low, but they were measured in different ways. With no bar set, ours were 16 and 21% denser than an ALD Sn–Zn oxide and SnO₂ from solution. The peaks of nine In–O, Sn–O and Zn–O bond lengths were 0.8% off (root mean square), within our bar of 2%. Against six measured gaps of oxides with Sn or Mg, HSE06's were 17 to 45% too narrow (31% on average), which misses our bar of 15%, r²SCAN's 63% and TASK's 36%, while DD-RSH-CAM's were on average 18% too wide. HISS's and DD-PBE0's were 12 and 15% off, either way (root mean squares). No method gave the changes from film to film better than guessing none, though the papers' ways of reading a gap differ by about as much as their films do. A measured gap is an extrapolated onset, which leaves out the tail states that set these.", "cell": 3, "structure_in_r²SCAN": {"cube's_side_Å": 13.1291, "positions_Å": ["In 5.611 0.255 10.207", "In 4.573 3.395 5.668", "In 11.541 2.767 4.525", "In 1.224 1.044 9.664", "In 9.374 8.333 0.333", "In 3.278 0.803 2.535", "In 8.588 4.142 9.870", "In 0.516 10.576 5.643", "In 10.528 10.661 6.908", "In 2.440 12.573 12.818", "In 1.814 10.882 2.776", "In 1.637 5.169 10.111", "In 6.887 5.276 7.292", "In 10.240 10.543 10.809", "In 6.309 8.929 8.029", "In 7.147 6.070 1.993", "In 1.949 3.880 3.593", "In 12.609 12.952 2.618", "In 10.984 10.158 3.574", "In 9.040 1.115 11.495", "In 7.038 6.463 11.520", "In 13.045 0.524 6.456", "In 3.714 9.447 5.825", "In 1.145 3.338 7.359", "In 9.258 7.868 9.155", "In 9.723 4.718 13.088", "In 12.452 7.299 5.722", "In 8.254 3.258 4.650", "In 9.155 11.684 0.957", "In 2.334 2.711 12.682", "In 9.971 1.739 1.430", "In 10.543 0.604 9.011", "In 5.432 6.706 4.983", "In 4.080 7.920 10.634", "In 9.719 0.103 4.606", "In 3.273 11.213 10.121", "In 5.452 3.645 2.653", "In 2.722 6.070 6.633", "In 7.960 11.834 8.717", "In 12.029 3.509 10.569", "In 12.930 11.308 8.962", "In 12.269 0.312 12.448", "In 3.896 5.628 12.953", "In 7.466 10.838 5.197", "In 0.259 10.291 12.145", "In 12.260 7.531 1.481", "In 3.565 9.510 0.372", "In 7.752 1.953 7.556", "In 6.579 2.588 12.842", "In 11.966 7.140 11.451", "W 8.783 7.599 5.858", "W 5.109 3.852 10.304", "W 10.684 4.744 7.191", "W 6.653 0.573 2.896", "W 1.474 8.555 8.611", "W 12.784 3.751 1.260", "W 3.320 13.048 6.799", "W 1.982 7.454 3.475", "W 6.673 9.225 2.572", "W 6.763 9.982 11.288", "O 8.293 9.813 9.859", "O 10.295 6.979 5.179", "O 7.543 12.700 4.206", "O 7.445 11.121 12.428", "O 10.221 4.313 11.155", "O 6.054 8.316 9.934", "O 8.941 2.051 9.412", "O 2.275 8.697 2.119", "O 12.977 3.610 3.314", "O 2.771 8.091 7.190", "O 3.557 7.618 4.452", "O 12.810 2.540 6.190", "O 3.396 9.410 9.275", "O 8.414 6.218 10.072", "O 3.833 12.714 8.476", "O 6.625 3.349 6.306", "O 4.063 11.552 6.074", "O 4.903 4.842 4.198", "O 8.200 8.790 4.684", "O 4.910 2.192 9.720", "O 0.133 7.733 7.772", "O 10.118 4.045 5.471", "O 12.780 5.536 10.590", "O 2.288 5.864 2.734", "O 3.184 11.338 1.349", "O 9.586 12.548 7.516", "O 3.258 1.156 0.547", "O 7.679 7.288 7.596", "O 2.212 4.713 12.156", "O 5.027 9.775 11.811", "O 9.491 8.787 7.129", "O 7.552 4.296 2.954", "O 12.331 11.716 6.728", "O 0.100 7.682 3.327", "O 5.962 1.950 1.551", "O 8.770 2.698 13.102", "O 9.743 2.018 3.460", "O 7.941 10.498 2.238", "O 12.203 5.301 6.348", "O 12.810 3.366 12.641", "O 12.957 10.995 3.500", "O 11.843 0.607 4.580", "O 6.093 7.480 3.198", "O 8.875 1.598 5.877", "O 0.329 12.027 0.488", "O 1.485 3.229 1.501", "O 8.008 7.984 1.850", "O 7.586 8.456 12.108", "O 5.921 10.094 4.006", "O 9.335 12.468 10.302", "O 1.444 12.149 9.835", "O 10.883 3.806 1.485", "O 7.184 10.612 7.189", "O 6.391 4.346 9.042", "O 2.485 4.005 5.668", "O 9.632 11.112 5.034", "O 10.319 6.331 7.920", "O 10.735 8.761 2.116", "O 0.556 9.355 10.023", "O 7.620 6.170 5.413", "O 0.800 3.102 9.647", "O 6.750 0.400 8.425", "O 12.103 11.608 11.170", "O 3.626 4.522 9.627", "O 5.360 5.146 1.174", "O 1.203 1.080 11.823", "O 1.513 5.195 8.005", "O 5.486 9.409 1.312", "O 11.893 9.306 5.471", "O 5.064 5.983 11.181", "O 1.323 10.200 7.647", "O 10.135 0.168 13.091", "O 7.988 0.295 1.670", "O 4.792 5.551 6.731", "O 4.577 3.355 12.106", "O 12.169 1.480 1.356", "O 8.071 5.903 0.136", "O 1.684 12.558 5.999", "O 3.460 7.640 12.645", "O 6.967 0.958 11.639", "O 5.101 12.854 2.845", "O 6.936 4.025 11.351", "O 10.515 8.355 10.735", "O 6.208 11.256 9.938", "O 12.977 8.391 12.830", "O 2.232 7.204 9.762", "O 12.976 5.508 1.230", "O 11.262 1.503 10.934", "O 10.517 12.126 2.627", "O 6.528 2.001 3.994", "O 11.318 3.634 8.425", "O 4.210 1.288 6.072", "O 2.319 10.527 12.045", "O 10.003 10.221 12.879", "O 1.952 1.355 7.651", "O 12.544 0.448 8.580", "O 8.773 4.232 7.692", "O 3.959 12.743 11.285", "O 11.096 10.388 8.867", "O 10.748 6.703 0.086", "O 5.470 8.479 6.227", "O 3.642 2.633 3.436", "O 1.302 6.801 5.201", "O 2.078 9.747 4.564", "O 1.577 13.002 3.114"], "greatest_shear_stress_from_being_held_cubic_GPa": 0.7}, "network_in_r²SCAN": {"percent_of_atoms_by_their_number_of_bonds": {"In": {"4": 6, "5": 40, "6": 52, "7": 2}, "W": {"5": 50, "6": 50}, "O": {"2": 17, "3": 51, "4": 31}}, "bonds'_quartiles_Å": {"In–O": [2.092, 2.161, 2.237], "W–O": [1.789, 1.879, 1.964]}, "percent_of_linked_polyhedra_that_share": {"a corner": 71, "an edge": 29, "a face": 0}, "radius_of_a_cell's_widest_void_to_the_nuclei_Å": 2.7, "Bragg_strength": 0.18, "percent_of_crystal-like_atoms": 1, "mean_Bader_charges_e": {"In": 1.96, "W": 3.06, "O": -1.23}}, "edge_states_in_HSE06": {"highest_filled": {"atoms_that_it_is_spread_over": 5, "percent_on": {"In": 5, "W": 0, "O": 95}}, "lowest_empty": {"atoms_that_it_is_spread_over": 137, "percent_on": {"In": 42, "W": 3, "O": 55}}}, "warnings_on_these_values": ["permittivities: soft_polar_mode", "DD-PBE0's ε∞: coarse_field_mesh"], "values": {"gap, in eV": {"r²SCAN": 1.88, "TASK": 2.84, "HSE06": 2.87, "HISS": 3.78, "DD-PBE0": 3.65, "DD-RSH-CAM": 4.38}, "valence edge against a reference at the O atoms, in eV": {"r²SCAN": -10.28, "TASK": -10.8, "HSE06": -10.99, "HISS": -12.02, "DD-PBE0": -11.45, "DD-RSH-CAM": -12.18}, "conduction edge against a reference at the O atoms, in eV": {"r²SCAN": -8.4, "TASK": -7.97, "HSE06": -8.12, "HISS": -8.23, "DD-PBE0": -7.8, "DD-RSH-CAM": -7.8}, "electron's effective mass, in m₀": {"r²SCAN": 0.339, "TASK": 0.413, "HSE06": 0.35}, "optical permittivity ε∞": {"r²SCAN": 4.29, "DD-PBE0": 3.91}, "ions' part of the static permittivity": {"r²SCAN": 12.9}, "density, in g/cm³": {"r²SCAN": 6.79}, "mean In–O bond, in Å": {"r²SCAN": 2.178}, "mean W–O bond, in Å": {"r²SCAN": 1.924}, "mean number of bonds of In": {"r²SCAN": 5.5}, "mean number of bonds of W": {"r²SCAN": 5.5}, "mean number of bonds of O": {"r²SCAN": 3.14}}, "ageing_in_r²SCAN": {"trials": 780, "distinct_lower_forms_found,_summed_over_their_rounds": 6, "lower_forms_taken": 2, "each_cell's_fall_in_energy_eV": [0.26], "like_trials_afterwards_at_random_sites": 24, "falls_of_over_0.04_eV_in_those": []}, "note_on_the_runs": "A run of the ageing, or of its test, holds up to about 50 relaxations, of which only the longest gives the steps and atoms below. A figure in a warning there is one run's.", "run_times": ["anneals by molecular dynamics, and relaxations with a learned potential, and not DFT, 3 runs (165 atoms): 51 to 385 s each on one shared H100.", "r²SCAN relaxation of the atoms and the volume, in our DFT code, 3 runs (165 atoms): 42 to 78 s each on 16 vCPUs (AMD EPYC, Intel Xeon).", "rough r²SCAN relaxations that age the cell, in our DFT code, 261 runs (164 to 166 atoms): 267 to 2,600 s each on 8 vCPUs (AMD EPYC, Intel Xeon).", "r²SCAN relaxations of the ageing's lower forms, in our DFT code, 2 runs (165 atoms): 42 to 157 s each on 16 vCPUs (AMD EPYC).", "permittivities by perturbation theory, in r²SCAN and then DD-PBE0, in our DFT code (165 atoms): 106 s on one H100.", "single points in r²SCAN, TASK, HSE06, HISS, DD-PBE0, DD-RSH-CAM, with the search for lower states, in our DFT code (165 atoms): 209 s on one H100.", "effective masses by perturbation theory, in r²SCAN, TASK and HSE06, in our DFT code (165 atoms): 27 s on one H100.", "r²SCAN relaxations that test the cell's ageing, in our DFT code (166 atoms): 1,894 s on 16 vCPUs (Intel Xeon)."]}